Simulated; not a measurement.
{"material": "amorphous SiO₂/largely crystalline HfO₂ with an oxide layer of 50% Gd and 50% Y", "family": "dipole layers between amorphous silica and largely crystalline hafnia", "design": {"dopant": "Y", "codopant": "Gd", "share": 50}, "added_cations_1e14_per_cm2": {"Gd": 3.63, "Y": 3.63}, "method": "Learned potentials made this structure. NEP89 quenched the two films, and PET-MAD relaxed them, and then, with every mass set to 25 u, melted the middle of the stack at 5000 K, held it at 3200 K for 4.5 ps, cooled it to 1400 K in 9 ps and then to 100 K, and relaxed it. r²SCAN in VASP at 420 eV (PAW, Γ point, dipole correction) then relaxed it for up to 12 steps, towards 0.12 eV/Å. Atoms tagged 0 stayed where the potentials put them, and those tagged 2 moved as one body. A threshold shift is the vacuum step of a blank, which is the same stack with a layer of HfO₂, less this stack's. The learned potential is poor for open 4f shells, so it melted Y in place of Gd, and only the DFT relaxation tells the two apart. There Gd is trivalent, with its 4f electrons held in the core, so their levels are left out of the gap. Our DFT code has no PAW file of Eu, Gd or Yb with 4f in the core, so VASP calculated these cells. The undoped ones are our DFT code's.", "check_against_measurements": "This method missed its check: for six elements, differences between mean shifts were 0.32 V off, where 0.25 was allowed and predicting no change gives 0.44. That supports a large change's direction, and not its size. The other quantities are unchecked. Measured with Gd alone, in other stacks: about −0.35 V from a cap of unknown dose, though +0.11 V without the gate's silicon overlayer (Caraveo-Frescas et al., Applied Physics Letters, 2012). Measured with Y alone, in other stacks: −0.14 V for 0.1 nm of its oxide, and −0.22 V for 0.7 nm (Zheng et al., IEEE Transactions on Electron Devices, 2022).", "limits": "There is no silicon channel, gate metal or fixed charge, and the layer was put at the interface by hand. The potentials have no explicit long-range electrostatics. PET-MAD's energies favour large dipoles more than r²SCAN's do, so it probably exaggerates differences between layers. The slab's free faces can set its gap. The melt's height is fixed by an assumed volume for each oxide, which the added thickness mostly repeats.", "note": "This is one small glass. Its step scatters from glass to glass by 0.6 to 1.2 V, depending on the layer, so only the mean of many is a prediction. A state's shares are of its weight inside VASP's PAW spheres, and another division would give other shares.", "zero_of_the_shifts": "The blank only adds HfO₂ to HfO₂, which should shift nothing, yet its vacuum step lies 0.26 ± 0.05 V from that of the stack with no layer, for an unknown cause. So the zero of these shifts is unsure by about that much, and those from the blank were mostly more negative than the measured ones.", "threshold_shift_of_all_cells_V": {"mean": -0.5, "standard_error": 0.072, "cells": 128, "mean_from_the_stack_with_no_layer": -0.236}, "r2SCAN": {"vacuum_step_hafnia_less_silica_eV": -0.448, "slab_gap_eV": 4.213, "highest_filled_state_shares": {"O": 0.94, "Si": 0.0, "Hf": 0.03, "Y": 0.02, "Gd": 0.01}, "lowest_empty_state_shares": {"O": 0.54, "Si": 0.39, "Hf": 0.01, "Y": 0.03, "Gd": 0.03}, "threshold_shift_V": -1.179, "largest_force_left_eV_per_angstrom": 0.297, "dopants": {"Gd": {"effective_coordination_number": 5.21, "oxygen_bond_angstrom": 2.279, "share_of_its_oxygens_on_Si": 0.67, "share_of_its_oxygens_on_Hf": 0.39}, "Y": {"effective_coordination_number": 5.46, "oxygen_bond_angstrom": 2.276, "share_of_its_oxygens_on_Si": 0.61, "share_of_its_oxygens_on_Hf": 0.39}}, "Si_O_Si_bridges": 38, "oxygens_on_one_Si": 21, "O_O_bonds": 0}, "structure_from_the_learned_potentials": {"cell_angstrom": [10.5, 10.5, 29.0], "elements": "O O O Si O Si Si Si O O O O O O Si O Si Si O O O O O O Si O Si O O Si Si Si O Si O O O Si Si O O O O O O O O Si O O O Si O Si O O O O O O Si O Si O Si O Si O Si O Si O O O O O O O Hf O O O O O O Hf Hf Hf O Hf O Hf O O Hf O O O O O O O O O O Hf O O Hf O O O O Hf O Hf Hf O O O O Hf O Hf O O Hf O O O Hf Hf O O Hf Hf Hf Hf O Hf Hf O O Hf Y Y O O Y O Gd Gd O O O O O O O Gd Gd O Y O", "tags": "10100011111111100111100011000101010111110011101110101110000000100111000011211211212212221111122212121121122211221111222221211221111121222221222111111111111111111111", "positions_angstrom": [[3.664, 9.833, 11.321], [4.009, 0.845, 5.806], [9.02, 8.602, 10.072], [4.506, 9.771, 5.921], [3.148, 3.468, 6.273], [2.521, 4.906, 6.87], [4.689, 5.922, 9.044], [9.723, 4.195, 9.93], [8.697, 7.99, 13.906], [9.738, 5.716, 10.554], [5.552, 6.0, 13.897], [4.443, 3.834, 15.106], [1.438, 0.872, 12.746], [3.072, 4.306, 20.02], [8.15, 1.854, 9.726], [4.399, 2.02, 8.166], [7.486, 9.611, 6.112], [5.229, 2.928, 9.234], [1.644, 5.716, 11.493], [4.382, 2.832, 10.669], [5.729, 0.941, 11.988], [7.993, 0.663, 5.971], [10.472, 0.589, 6.356], [8.596, 8.468, 5.698], [5.244, 9.923, 11.375], [3.25, 7.383, 12.76], [9.773, 7.464, 6.254], [3.448, 8.718, 5.21], [9.188, 4.302, 8.383], [10.128, 7.507, 14.522], [3.411, 1.947, 6.869], [0.39, 6.722, 11.064], [0.634, 7.739, 5.364], [4.874, 2.288, 12.118], [2.069, 1.305, 7.527], [0.893, 8.552, 14.563], [1.015, 7.809, 9.974], [0.062, 4.358, 14.705], [2.646, 0.89, 13.826], [8.535, 3.259, 10.57], [2.666, 6.396, 6.162], [0.243, 10.16, 8.751], [8.362, 0.806, 10.935], [5.594, 4.538, 9.014], [3.575, 2.062, 13.102], [9.349, 5.873, 6.181], [5.898, 9.783, 9.885], [4.888, 4.584, 13.735], [0.051, 7.746, 12.25], [8.902, 1.745, 8.249], [6.589, 2.106, 9.374], [9.834, 4.478, 6.895], [4.108, 6.177, 10.533], [4.324, 4.597, 19.028], [0.588, 3.449, 10.336], [1.863, 9.152, 7.05], [10.144, 7.732, 7.831], [6.03, 9.548, 5.34], [9.42, 3.087, 6.09], [0.948, 4.583, 7.044], [9.185, 1.55, 6.649], [3.348, 5.159, 8.227], [3.205, 6.076, 11.859], [7.209, 9.273, 7.675], [2.166, 7.961, 5.936], [8.821, 0.109, 13.591], [10.292, 8.634, 9.15], [9.728, 4.136, 16.029], [1.078, 0.036, 7.411], [4.611, 9.432, 7.519], [5.838, 8.989, 8.473], [5.655, 7.423, 8.862], [4.417, 1.535, 16.427], [0.026, 5.941, 14.274], [1.692, 4.436, 23.738], [7.192, 1.692, 15.009], [6.974, 4.638, 15.982], [4.131, 0.927, 23.788], [9.901, 7.97, 18.32], [5.688, 4.59, 19.941], [1.727, 2.689, 21.781], [8.456, 0.859, 19.809], [1.691, 0.936, 23.734], [6.944, 7.93, 23.739], [6.598, 2.102, 17.932], [5.568, 4.43, 22.265], [0.32, 4.433, 22.262], [8.237, 6.179, 23.362], [3.887, 7.992, 16.264], [7.393, 2.444, 19.762], [6.223, 6.682, 17.854], [2.02, 6.291, 19.699], [0.562, 4.374, 20.115], [4.134, 4.429, 23.789], [5.568, 0.928, 22.266], [9.381, 0.932, 23.79], [8.459, 7.901, 19.88], [1.729, 9.681, 21.78], [5.835, 0.999, 20.151], [9.384, 4.431, 23.788], [8.647, 6.252, 18.003], [1.5, 3.066, 17.734], [9.7, 2.684, 21.972], [3.3, 9.919, 14.046], [8.244, 4.248, 19.499], [8.235, 9.679, 23.364], [9.705, 9.684, 21.975], [4.452, 2.679, 21.975], [6.126, 2.851, 16.14], [10.054, 3.449, 13.391], [6.978, 6.182, 21.779], [9.703, 6.181, 21.969], [0.609, 8.006, 20.11], [2.837, 2.96, 16.237], [5.863, 7.852, 20.088], [7.499, 6.497, 16.31], [8.234, 2.681, 23.365], [4.453, 9.678, 21.972], [6.98, 9.675, 21.781], [6.943, 4.433, 23.735], [1.693, 7.93, 23.732], [4.772, 0.898, 18.354], [1.729, 6.178, 21.776], [4.592, 8.024, 18.24], [3.098, 8.054, 19.713], [4.454, 6.179, 21.972], [0.317, 0.934, 22.265], [6.658, 8.198, 15.581], [0.865, 9.372, 17.882], [4.309, 3.528, 17.823], [1.92, 9.792, 19.581], [1.77, 2.637, 19.733], [9.385, 7.929, 23.785], [9.508, 7.617, 16.114], [0.32, 7.93, 22.26], [5.572, 7.928, 22.265], [2.984, 6.178, 23.361], [2.983, 2.68, 23.363], [4.133, 7.928, 23.789], [7.25, 6.232, 19.608], [2.985, 9.677, 23.363], [6.977, 2.679, 21.782], [6.94, 0.93, 23.735], [7.402, 9.65, 19.577], [1.464, 3.235, 12.242], [10.032, 4.509, 18.119], [3.18, 1.218, 19.569], [8.531, 9.42, 17.804], [8.203, 9.694, 15.536], [0.695, 0.946, 20.126], [2.258, 9.423, 16.135], [4.914, 8.046, 14.238], [6.072, 8.958, 12.402], [3.79, 6.045, 18.502], [3.564, 4.715, 12.713], [5.892, 9.703, 18.189], [5.796, 3.415, 12.896], [2.112, 1.259, 15.322], [0.809, 6.317, 18.133], [8.232, 2.01, 13.033], [8.363, 9.141, 12.015], [1.654, 3.905, 14.799], [1.875, 9.099, 12.357], [3.398, 9.856, 18.029]]}, "structure_after_r2SCAN": {"cell_angstrom": [10.5, 10.5, 29.0], "elements": "O O O Si O Si Si Si O O O O O O Si O Si Si O O O O O O Si O Si O O Si Si Si O Si O O O Si Si O O O O O O O O Si O O O Si O Si O O O O O O Si O Si O Si O Si O Si O Si O O O O O O O Hf O O O O O O Hf Hf Hf O Hf O Hf O O Hf O O O O O O O O O O Hf O O Hf O O O O Hf O Hf Hf O O O O Hf O Hf O O Hf O O O Hf Hf O O Hf Hf Hf Hf O Hf Hf O O Hf Y Y O O Y O Gd Gd O O O O O O O Gd Gd O Y O", "tags": "10100011111111100111100011000101010111110011101110101110000000100111000011211211212212221111122212121121122211221111222221211221111121222221222111111111111111111111", "positions_angstrom": [[3.619, 10.051, 11.131], [4.009, 0.845, 5.806], [8.986, 8.608, 10.104], [4.506, 9.771, 5.921], [3.148, 3.468, 6.273], [2.521, 4.906, 6.87], [4.692, 5.955, 9.0], [9.765, 4.211, 9.906], [8.609, 7.432, 13.795], [9.726, 5.724, 10.549], [5.706, 6.274, 13.52], [4.638, 4.22, 14.889], [1.5, 1.089, 12.626], [3.281, 4.65, 19.647], [8.153, 1.857, 9.71], [4.399, 2.02, 8.166], [7.486, 9.611, 6.112], [5.233, 2.982, 9.185], [1.632, 5.781, 11.458], [4.361, 2.941, 10.6], [5.745, 1.072, 11.874], [7.993, 0.663, 5.971], [10.472, 0.589, 6.356], [8.596, 8.468, 5.698], [5.2, 10.102, 11.237], [3.187, 7.582, 12.59], [9.773, 7.464, 6.254], [3.448, 8.718, 5.21], [9.188, 4.302, 8.383], [10.228, 7.61, 14.241], [3.411, 1.947, 6.869], [0.344, 6.748, 11.078], [0.634, 7.739, 5.364], [4.954, 2.446, 12.033], [2.069, 1.305, 7.527], [0.968, 8.735, 14.223], [0.966, 7.881, 10.027], [0.249, 4.431, 14.496], [2.716, 1.075, 13.707], [8.621, 3.233, 10.57], [2.666, 6.396, 6.162], [0.243, 10.16, 8.751], [8.366, 0.795, 10.9], [5.608, 4.586, 8.95], [3.684, 2.247, 13.05], [9.349, 5.873, 6.181], [5.898, 9.897, 9.788], [5.057, 4.847, 13.462], [-0.008, 7.736, 12.3], [8.902, 1.745, 8.249], [6.612, 2.199, 9.358], [9.834, 4.478, 6.895], [4.043, 6.316, 10.417], [4.535, 4.956, 18.671], [0.676, 3.516, 10.178], [1.863, 9.152, 7.05], [10.144, 7.732, 7.831], [6.03, 9.548, 5.34], [9.42, 3.087, 6.09], [0.948, 4.583, 7.044], [9.185, 1.55, 6.649], [3.348, 5.159, 8.227], [3.183, 6.243, 11.756], [7.209, 9.273, 7.675], [2.166, 7.961, 5.936], [8.823, 0.061, 13.598], [10.239, 8.651, 9.157], [9.964, 3.959, 15.786], [1.078, 0.036, 7.411], [4.611, 9.432, 7.519], [5.838, 8.989, 8.473], [5.655, 7.423, 8.862], [4.668, 1.885, 16.067], [0.297, 6.06, 14.378], [1.895, 4.825, 23.339], [7.34, 2.028, 14.788], [7.248, 5.052, 15.645], [4.334, 1.316, 23.389], [10.068, 8.332, 18.003], [5.903, 4.974, 19.574], [1.93, 3.078, 21.382], [8.633, 1.233, 19.494], [1.894, 1.324, 23.336], [7.146, 8.319, 23.34], [6.855, 2.424, 17.561], [5.771, 4.819, 21.866], [0.523, 4.821, 21.864], [8.439, 6.568, 22.964], [3.957, 8.2, 16.049], [7.601, 2.816, 19.395], [6.436, 7.118, 17.452], [2.206, 6.655, 19.316], [0.766, 4.774, 19.711], [4.336, 4.818, 23.39], [5.771, 1.317, 21.867], [9.584, 1.32, 23.392], [8.62, 8.249, 19.507], [1.932, 10.069, 21.382], [6.028, 1.358, 19.757], [9.587, 4.82, 23.389], [8.838, 6.627, 17.581], [1.791, 3.521, 17.387], [9.902, 3.072, 21.574], [3.356, 10.098, 13.826], [8.436, 4.617, 19.078], [8.438, 10.067, 22.965], [9.908, 10.073, 21.576], [4.654, 3.067, 21.576], [6.338, 3.33, 15.883], [10.222, 3.656, 13.114], [7.181, 6.57, 21.38], [9.906, 6.57, 21.57], [0.792, 8.336, 19.754], [3.063, 3.218, 15.917], [6.049, 8.281, 19.703], [7.766, 6.978, 15.797], [8.436, 3.069, 22.966], [4.656, 10.066, 21.574], [7.182, 10.064, 21.383], [7.146, 4.822, 23.336], [1.896, 8.318, 23.333], [4.969, 1.247, 17.975], [1.932, 6.566, 21.377], [4.8, 8.374, 17.927], [3.269, 8.414, 19.352], [4.656, 6.567, 21.573], [0.52, 1.323, 21.866], [6.765, 8.679, 15.237], [1.004, 9.782, 17.647], [4.608, 3.878, 17.465], [2.141, 10.188, 19.243], [1.963, 3.022, 19.354], [9.588, 8.318, 23.386], [9.677, 8.066, 15.81], [0.523, 8.319, 21.861], [5.774, 8.317, 21.866], [3.187, 6.567, 22.962], [3.186, 3.069, 22.965], [4.336, 8.317, 23.39], [7.44, 6.595, 19.162], [3.187, 10.066, 22.964], [7.18, 3.068, 21.383], [7.143, 1.318, 23.336], [7.575, 10.029, 19.254], [1.678, 3.381, 12.046], [10.223, 4.895, 17.716], [3.365, 1.614, 19.151], [8.761, 9.857, 17.566], [7.95, 10.414, 15.643], [0.907, 1.334, 19.754], [2.261, 9.559, 15.893], [4.926, 8.253, 14.062], [5.985, 9.089, 12.233], [4.008, 6.411, 18.174], [3.666, 4.901, 12.55], [6.159, 10.103, 17.73], [5.905, 3.613, 12.69], [2.245, 1.429, 15.215], [1.012, 6.734, 17.734], [8.502, 2.078, 12.874], [8.241, 9.019, 12.115], [1.85, 3.989, 14.442], [1.837, 9.297, 12.169], [3.629, 10.198, 17.698]]}, "run_times": ["melt and quench of 2 cells with the learned potential PET-MAD, 64 runs (164 atoms): 1,919 to 4,267 s each on 4 vCPUs (AMD EPYC, Intel Xeon).", "r²SCAN relaxation in VASP, 128 runs (164 atoms): 941 to 3,904 s each on 16 vCPUs (AMD EPYC, Intel Xeon).", "HSE06 single point in VASP, 4 runs (164 atoms): 1,253 to 2,311 s each on 16 vCPUs (AMD EPYC, Intel Xeon)."]}